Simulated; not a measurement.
{"formula": "La6P2NTe3", "space_group": "C2/m", "property": "electric field gradients and quadrupole couplings", "method": {"name": "r²SCAN+rVV10", "program": "dft", "known_error": "In our tests on 74 crystals, 83 quadrupole couplings of various elements lay typically 10% from the measured ones, and within 25% four times in five, though small ones can be far off."}, "notes": ["The gradients are for atoms at rest. Vzz is the tensor's principal value of largest size. A coupling is the size of eQVzz/h, for the isotope's tabulated quadrupole moment Q (Stone, IAEA, INDC(NDS)-0833, 2021). A site's number counts its element's sites in the structure's order.", "Spin–orbit coupling is left out, which can move the gradients at and beside Te. In our tests it moved some heavy elements' by next to nothing, and Bi's in Bi₂Se₃ by over half."], "caution": "Some of these results are doubtful; see the notes after them.", "structure": {"cell": {"a": 7.353, "b": 12.695, "c": 7.764, "beta": 108.44}, "sites": [["La", "4i", 0.2437, 0, 0.7884], ["La", "8j", 0.2235, 0.1556, 0.204], ["P", "4g", 0, 0.3343, 0], ["N", "2a", 0, 0, 0], ["Te", "2d", 0, 0.5, 0.5], ["Te", "4h", 0, 0.1745, 0.5]], "relaxed_in": "r²SCAN+rVV10", "starting_structure": "a calculated one from the Alexandria database"}, "values": {"sites": {"La1": {"Vzz_1e21_V_per_m2": 3.55, "asymmetry": 0.05, "isotope": "139La", "quadrupole_coupling_size_MHz": 17.7, "highest_NQR_line_MHz": 3.79}, "La2": {"Vzz_1e21_V_per_m2": 2.3, "asymmetry": 0.12, "isotope": "139La", "quadrupole_coupling_size_MHz": 11.4, "highest_NQR_line_MHz": 2.45}, "P": {"Vzz_1e21_V_per_m2": 0.49, "asymmetry": 0.05}, "N": {"Vzz_1e21_V_per_m2": 0.57, "asymmetry": 0.28, "Vzz_axis": "at 83° to its shortest bond (to La)", "isotope": "14N", "quadrupole_coupling_size_MHz": 0.283, "highest_NQR_line_MHz": 0.232}, "Te1": {"Vzz_1e21_V_per_m2": -4.89, "asymmetry": 0.56}, "Te2": {"Vzz_1e21_V_per_m2": 3.09, "asymmetry": 0.97}}}, "ground_state": {"method": "r²SCAN+rVV10", "program": "dft", "energy_above_hull_meV_per_atom": 70, "magnetic_order": "none"}, "notes_on_the_results": {"notes": ["By Löwdin's projections, N's p orbital along the axis of Vzz holds 1.37 electrons, and the two across it 1.38 each on average. These counts move charge from anions to cations, so they compare only between sites with like neighbours, and to about 0.03 electron. In our tests an imbalance of under 0.2 electron followed the gradient poorly.", "At La1, La2, P, Te1 and Te2, a coarser mesh of k-points may change the gradient by up to a quarter, or by 0.04 × 10²¹ V/m² where it is small.", "Where the asymmetry is near 1, Vzz's sign and axis say little."]}, "run_times": {"this_property": ["r²SCAN+rVV10 single point with electric field gradients, 2 runs (12 atoms): 14 s (256 k-points) and 23 s (525 k-points) on 16 vCPUs (AMD EPYC).", "r²SCAN+rVV10 single point (12 atoms, 256 k-points): 31 s on 16 vCPUs (AMD EPYC).", "Together these used 18 vCPU-minutes."]}}